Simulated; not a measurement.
{"formula": "ZrMoN", "space_group": "P4/nmm", "property": "Bader charges", "method": {"name": "r²SCAN, with Bader's analysis of the density", "program": "our DFT code", "known_error": "In our tests on over 100 crystals, our DFT code's and VASP's mean charges of an element differed by 0.01 e in the median, and by about 0.3 e at most, in perchlorates, where our DFT code's match a calculation with all the electrons."}, "notes": ["A Bader charge is not an oxidation state: in a salt it's usually smaller, and in an alloy it also counts how the atoms share the space.", "Our own script averages the atoms' charges, and gives any maximum of the density on a bond between two like atoms of a non-metal or metalloid to those atoms.", "Electrons between the atoms, as in an electride, count as an atom's unless the density has a maximum there."], "values": {"mean_charges_e": {"Zr": 1.96, "Mo": -0.1, "N": -1.86}, "mean_basin_volumes_Å3": {"Zr": 11.6, "Mo": 17.0, "N": 11.8}}, "structure": {"origin_choice": 2, "cell": {"a": 3.215, "c": 7.812}, "sites": [["Zr", "2c", 0.25, 0.25, 0.1567], ["Mo", "2c", 0.25, 0.25, 0.5839], ["N", "2c", 0.25, 0.25, 0.8654]], "relaxed_in": "r²SCAN", "starting_structure": "a calculated one from the Alexandria database"}, "ground_state": {"method": "r²SCAN", "program": "our DFT code", "energy_above_hull_meV_per_atom": 27, "magnetic_order": "none"}, "run_times": {"this_property": ["Our DFT code, r²SCAN single point with Bader charges (6 atoms, 1,152 k-points): 13 s on 4 vCPUs (AMD EPYC)."]}}